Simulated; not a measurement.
{"formula": "Ir4Zn5Ga", "space_group": "C2/m", "property": "optical response and colour of a metal", "method": {"name": "r²SCAN", "program": "dft", "known_error": "In our tests on 21 metals, its reflectance near 633 nm missed the measured one by 4 percentage points in the median, but by 19 to 28 in copper, TiN and AuAl₂, and in an earlier test by 38 in VN."}, "notes": ["The spectrum is that of independent particles, without local fields or spin–orbit coupling. The free electrons' damping isn't calculated, but taken as 0.1 eV. The transitions between bands are smeared by 0.1 eV, and their lifetimes, which would smooth peaks and dips, are left out.", "A reflectance is a flat surface's at normal incidence, and the colour is that of its mirror reflection in daylight. They and ε are means over polarisations. The film is free-standing and has that mean ε, and the sunlight is AM1.5G. The sphere is far smaller than the wavelength, and a value for a range is a mean over photon energy.", "The lowest plasmon is taken as the first energy at which ε₁ rises through zero with an ε₂ under 2, or under 5 if that zero is sharp. The strongest peak of energy loss can lie far higher. Over 8 eV ε₁ often grazes zero, so the plasmon can be many eV wide, and another zero could have counted. Its energy hasn't been tested against measurement."], "structure": {"cell": {"a": 12.864, "b": 4.235, "c": 5.224, "beta": 106.61}, "sites": [["Ir", "4i", 0.1978, 0, 0.7976], ["Ir", "4i", 0.4063, 0, 0.6046], ["Zn", "2a", 0, 0, 0], ["Zn", "4i", 0.2032, 0, 0.3038], ["Zn", "4i", 0.3953, 0, 0.0917], ["Ga", "2c", 0, 0, 0.5]], "relaxed_in": "r²SCAN", "starting_structure": "a calculated one from the Alexandria database"}, "values": {"unscreened_plasma_energy_of_free_electrons_eV": 4.53, "least_unscreened_plasma_energy_over_polarisations_eV": 4.2, "polarisation_of_plasmon_and_onset": "in the direction in which the crystal conducts best", "lowest_plasmon_eV": 19.66, "interband_onset_eV": null, "reflectance_percent": {"450 nm": 51, "550 nm": 57, "633 nm": 61, "650 nm": 61}, "permittivity_at_633_nm": {"ε1": -5.6, "ε2": 22}, "interband_ε2": {"0.5 eV": 61, "0.75 eV": 47, "1 eV": 36, "1.25 eV": 32, "1.5 eV": 29, "2 eV": 21, "3 eV": 11, "5 eV": 7.2}, "plasmonic_quality_−ε1/ε2_at_633_nm": 0.25, "colour_CIELAB": {"L*": 80, "a*": 1, "b*": 6, "C*": 6}, "sunlight_absorbed_by_an_opaque_piece_percent": 39, "daylight_through_a_10_nm_film_percent": 24, "width_of_hyperbolic_range_eV": 0.0, "absorption_of_a_small_sphere_in_water_um2_per_um3": {"400 to 700 nm": 17, "700 to 1350 nm": 4.7}, "mean_interband_ε2_from_800_to_2500_nm": 39}, "ground_state": {"method": "r²SCAN", "program": "dft", "energy_above_hull_meV_per_atom": 84, "magnetic_order": "none"}, "notes_on_the_results": {"notes": ["The free electrons' plasma energy is 4.53 eV (5.1 along b, 4.3 at 47° from c and 4.2 at 30° from a). The plasmon is given for light polarised in the direction in which the crystal conducts best. That polarisation's ε₁ first rises through zero at 3.99 eV, but with an ε₂ of 7.9 that is too damped to count as a plasmon. The lowest zero that is sharp, or has little loss, is the plasmon at 19.66 eV.", "Up to 8 eV, the mean ε₂ of the transitions between bands has a local peak of 9.4 at 5.7 eV. For light polarised in the direction in which the crystal conducts best, the ε₂ of the transitions between bands is already over 1 at 0.3 eV, the lowest energy that is looked at, so no onset is given. A clear window, in which it stays under 1 just above the plasmon, is looked for only where the plasmon lies under 5 eV.", "At 633 nm, depending on the polarisation, the reflectance runs from 58 to 65%, a contrast of 7 points.", "The absorption of a small sphere of it in water has no strong, clear peak between 0.5 and 5 eV, but rises to 44 μm² per μm³ by 5 eV. The sphere's plasmon needs ε₁ near −3.5 and a small ε₂.", "From 7.36 eV to 7.84 eV, ε₁ is negative for one polarisation and positive for another, and that is the widest of several such stretches. But to count as hyperbolic it has to be larger in size than ε₂ in both, and no such range is 0.05 eV wide. Within that stretch it comes nearest at 7.72 eV, where ε is −0.80 + 7.4i along b and 0.40 + 7.7i at 4° from a."]}, "run_times": {"this_property": ["r²SCAN single point with independent-particle optics (10 atoms, 420 k-points, 210-point k-mesh for the optics, 135 bands, k·p interpolation between the k-points): 97 s on 4 vCPUs (AMD EPYC)."]}}